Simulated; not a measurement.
{"formula": "AgCd2InS4", "space_group": "I-42m", "property": "surface energy and band edges", "of": {"face": "(1 0 1)", "termination": "half a plane of Ag, with S at 0.69 Å beneath it as cut"}, "method": {"name": "r²SCAN+rVV10 on a slab, with HSE06 for the band edges that are marked so", "program": "dft", "known_error": "In our tests on ten faces, ionisation energies were on average 0.4 eV off in HSE06 and 0.8 in r²SCAN, and up to 1.1 and 1.7 too low (MgO), and seven faces' affinities 0.3 and 0.4 eV off on average, and up to 0.9 and 1.2; the surface energy is untested."}, "notes": ["The cut leaves half of one plane on each side, and a face that ends in a whole plane can have very different values.", "The cut breaks 5.3 Ag–S (2.55 Å) and 5.3 Cd–S (2.53 Å) bonds per nm², for the two new faces together.", "The slab is bare and stoichiometric. A learned potential (PET-OMat) chose its cut and starting positions, from which r²SCAN+rVV10 relaxed it, with its middle held. A reconstruction may have been missed.", "The remaining notes are on the crystal's structure and ground state.", "r²SCAN+rVV10 puts Cu's and Ag's filled d levels too high, so such a compound's gap is typically 0.6 to 1.1 eV too narrow, and can close."], "caution": "Some of these results are doubtful; see the notes after them.", "structure": {"cell": {"a": 5.864, "c": 11.463}, "sites": [["Ag", "2a", 0, 0, 0], ["Cd", "4d", 0, 0.5, 0.25], ["In", "2b", 0, 0, 0.5], ["S", "8i", 0.2444, 0.2444, 0.377]], "relaxed_in": "r²SCAN+rVV10", "starting_structure": "a calculated one from the Alexandria database", "slab": {"atoms": 64, "thickness_A": 20.9, "surface_cell": {"a": 5.86, "b": 12.88, "gamma": 90.0}}}, "values": {"surface_energy_J_per_m2": 0.61, "ionisation_energy_eV": 6.05, "electron_affinity_eV": 4.97, "ionisation_energy_hse06_eV": 6.46, "electron_affinity_hse06_eV": 4.7, "gap_at_face_eV": 1.08, "tensile_surface_stress_averaged_over_directions_N_per_m": -0.1, "outer_atoms_move_out_from_slab_middle_A": {"Ag": -1.03}}, "ground_state": {"method": "r²SCAN+rVV10", "program": "dft", "energy_above_hull_meV_per_atom": 5, "magnetic_order": "none"}, "notes_on_the_results": {"notes": ["Relaxing moves Ag atoms by up to 1.1 Å, so the values are of a face that has rearranged, and may no longer end as it was cut."]}, "run_times": {"this_property": ["The learned potential PET-OMat, first guess at the structure, which DFT may not use (8 atoms): 11 s on 4 vCPUs (AMD EPYC).", "The learned potential PET-OMat, screening and relaxations of candidate slabs, 3 runs (at most 128 atoms): from 42 s (1 face) to 5.5 min (13 faces) on 16 vCPUs, summing to 6.9 min.", "r²SCAN+rVV10 single point, 6 runs (cell with vacuum): from 17 s (48 atoms, 3 k-points) to 67 s (64 atoms, 8 k-points) on 16 vCPUs (AMD EPYC), summing to 3.1 min.", "r²SCAN+rVV10 single point, 7 runs: from 12 s (8 atoms, 54 k-points) to 46 s (24 atoms, 16 k-points, cell with vacuum) on 4 vCPUs (AMD EPYC), summing to 3.1 min.", "r²SCAN+rVV10 relaxation in a fixed cell, 6 runs (cell with vacuum): from 18 s (24 atoms, 9 k-points, 4 steps) to 85 s (64 atoms, 6 k-points, 5 steps) on 16 vCPUs (AMD EPYC), summing to 3.8 min.", "r²SCAN+rVV10 single point with band energies, 3 runs (cell with vacuum): from 43 s (40 atoms, 9 k-points, bands at 13 k-points) to 3.6 min (64 atoms, 8 k-points, bands at 18 k-points) on 16 vCPUs (AMD EPYC), summing to 5.3 min.", "r²SCAN+rVV10 single point with band energies, 2 runs (8 atoms, bands at 1 k-point): 9 s (32 k-points) and 10 s (75 k-points) on 4 vCPUs (AMD EPYC).", "HSE06 single point (8 atoms, 75 k-points): 11 s on 16 vCPUs (AMD EPYC).", "HSE06 single point, 3 runs (cell with vacuum): from 2.4 min (24 atoms, 4 k-points) to 35 min (48 atoms, 3 k-points) on 16 vCPUs (AMD EPYC), summing to 42 min.", "Together these used 17 vCPU-hours.", "These runs were for 3 cuts of its faces together."]}}